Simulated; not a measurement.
{"property": "core-level binding energies and their shifts (XPS)", "surface": "bare TiN(100)", "species": "CF3 (trifluoromethyl radical), adsorbed whole. Its C is bonded to 1 Ti of the surface; 1 of its F is bonded to 1 Ti of the surface.", "structure_from": "r²SCAN+rVV10 in our DFT code relaxed it, after a search with a learned potential. It's the lowest structure found in which the adsorbate stays whole, and its reactions, which may lead lower, weren't searched for. In that functional it lies at -2.72 eV from the clean slab and the free adsorbate.", "series": ["Core levels after adsorption of CFx on bare TiN(100), changing the number of F", "Core levels after adsorption of CF3 on the metals, nitrides and oxides that meet in selective deposition, changing the surface"], "slab": "The slab was cut from the bulk crystal, with 4 atomic layers. The lowest 2 are held at the bulk's places. Here its cell has 52 Ti, 52 N, C and 3 F in all, on 1.16 nm², which makes 0.86 of the added species per nm².", "definition": "A binding energy is the energy that takes one electron out of that atom's core shell, with the other electrons relaxed and the nuclei held, as in the main line of an X-ray photoelectron spectrum (XPS). It counts from the Fermi level. For a shift from a gas, the clean face's work function is added. A shift is this line less the other, so that a positive one is a higher binding energy. Its initial-state part is the change in the depth of the shell's Kohn–Sham level without a hole, and its final-state part is the rest, which is negative where the hole is better screened. Satellites, multiplets and vibrations are left out.", "method": "Plane-wave PAW DFT in VASP 6.6.1, in r²SCAN, RPBE and PBEsol, all on that one structure, with a cutoff of 450 eV, real-space projectors, Gaussian smearing of 0.15 eV, a Γ-centred 3×3 mesh, and the Coulomb kernel cut off across the vacuum. The PAW files are Ti_sv, N_GW, C and F. Each energy is the difference of two self-consistent total energies, with and without the hole (ΔSCF). The hole is spherical and has no spin, and the rest of the core is frozen. The runs have no spin. The electron goes to the Fermi level. Our own classical correction, for a charge and its mirror image with the calculated dipole, takes out the repulsion of the hole's periodic images. Charges are Bader's, from critic2, and count the hole's own. They're only a rough guide to a shift, since a hole makes its atom's basin swell, and the border between two atoms of one element moves easily. So a species' gain of Bader electrons overstates what the hole draws from the slab, most of all where its atom is bonded to the surface. A bond here is a distance within about 0.4 Å of the sum of two covalent radii.", "scale": "The calculation gives only differences, so each functional is made to match one measured line of each element, which no shift depends on: F 1s at 694.31 eV in HF gas (as given by Beach, 1985); C 1s at 290.84 eV in CH4 gas (as given by Wang and Chong, 2025); Ti 2p3/2 at 453.8 eV from the Fermi level in titanium (as given by the X-Ray Data Booklet); N 1s at 405.52 eV in NH3 gas (as given by Jana and Herbert, 2023).", "known_errors": "Our lab check was on faces of metals, clean and with atoms or small molecules. r²SCAN missed 19 measured shifts of the substrate's own top atoms by 0.07 eV on average, or 20% of their mean size (RPBE by 0.06 eV and PBEsol by 0.06 eV), and by 0.1 at most, and had the right sign in 15 of the 15 of 0.2 eV or more. It missed 34 binding energies by 0.20 eV on average, or 0.05% (RPBE by 0.26 eV and PBEsol by 0.27 eV), and by 0.7 at most. In a change of those from one species or surface to another it missed by 0.29 eV, or 23% of the changes' mean size. That met our own marks. It had no case like this one, with such a species on this sort of substrate, so these values' errors may be larger. The scale of Ti is set in a metallic crystal, and carries over to other materials less well. On such scales r²SCAN's binding energies of gases were off from measurements by -0.1 to +0.1 eV for Sn, -1.2 to -0.3 eV for Ti, -1.1 to -0.3 eV for Cr, +0.3 to +0.4 eV for Fe and +0.2 to +0.9 eV for Co (at most 0.3%), and no other element was tested. A distance between such a line and another element's has that error too, and shifts between like compounds should be surer. On the molecules by which we chose the PAW files, r²SCAN's shifts differed on average from those of all-electron PySCF, whose whole core relaxes, by 0.03 eV for F (3%; 8 molecules; 0.01 eV in the final-state part alone), 0.05 eV for C (1%; 10 molecules; 0.03 eV in the final-state part alone), 0.09 eV for Ti (3%; 3 molecules; 0.10 eV in the final-state part alone) and 0.04 eV for N (1%; 8 molecules; 0.02 eV in the final-state part alone). In tests on Al, Cu or Ru, a line moved by 0.02 eV on average and 0.07 at most with the holes twice as far apart, at the same coverage (6 holes, in PBEsol); by 0.01 eV on average and 0.02 at most with a finer k-mesh (6 holes, in PBEsol); by 0.04 eV on average and 0.14 at most with a cutoff of 600 eV and exact projectors (6 holes, in r²SCAN). At the top of a tall species the holes' distance moved one by 0.11 eV. No thicker slab of a metal was tested. No shift of a surface species from a free molecule was checked against measurements, and such a one also has the error of the face's vacuum level. The lines are for this coverage, and include the field of the species in the other cells. In three PBEsol tests outside metals, a quarter of the coverage moved a line by 0.14 to 0.37 eV, or 14 to 27% of the species' change to the vacuum level. A line also depends on its structure: bonds 0.02 Å shorter moved one molecule's Hf 4f by 0.22 eV.", "substrate": {"about": "Its own lines are of a hole in a supercell of 128 atoms of the bulk crystal, at the slab's calculated lattice. The scales' crystals have lattices of their own, so even a pure metal's line can differ a little from the one that sets its scale.", "binding_energy_eV": {"Ti 2p3/2": {"r²SCAN": 454.73, "RPBE": 454.75, "PBEsol": 454.76}, "N 1s": {"r²SCAN": 397.22, "RPBE": 397.22, "PBEsol": 397.43}}, "clean_face's_work_function_eV": {"r²SCAN": 2.71, "RPBE": 2.63, "PBEsol": 2.91}, "work_function_with_the_species_in_r²SCAN_eV": 3.58}, "lines": [{"line": "F 1s", "atom": "F1", "which_is": "F in CF3, bonded to C, and to Ti of the surface", "atoms_like_it_with_itself": 1, "bond_lengths_ang": {"C": [1.52], "surface Ti": [2.24]}, "height_over_the_clean_face's_outermost_heavy_atom_ang": 2.1, "binding_energy_eV": {"r²SCAN": 686.36, "RPBE": 686.19, "PBEsol": 686.24}, "shifts": [{"from": "free HF's F bonded to H", "eV": {"r²SCAN": -5.24, "RPBE": -5.5, "PBEsol": -5.17}, "initial-state_part_in_r²SCAN_eV": -0.67, "final-state_part_in_r²SCAN_eV": -4.57}], "in_r²SCAN": {"bader_charge_without_and_with_the_hole_e": [-0.67, 0.01], "species'_gain_of_bader_electrons_with_the_hole": 0.37, "correction_for_the_hole's_images_already_included_eV": -0.05}}, {"line": "C 1s", "atom": "C2", "which_is": "C in CF3, bonded to 3 F, and to Ti of the surface", "atoms_like_it_with_itself": 1, "bond_lengths_ang": {"F": [1.35, 1.35, 1.52], "surface Ti": [2.27]}, "height_over_the_clean_face's_outermost_heavy_atom_ang": 2.1, "binding_energy_eV": {"r²SCAN": 289.63, "RPBE": 289.36, "PBEsol": 289.48}, "shifts": [{"from": "free CH4's C bonded to 4 H", "eV": {"r²SCAN": 1.49, "RPBE": 1.14, "PBEsol": 1.55}, "initial-state_part_in_r²SCAN_eV": 4.75, "final-state_part_in_r²SCAN_eV": -3.26}], "in_r²SCAN": {"bader_charge_without_and_with_the_hole_e": [1.31, 0.68], "species'_gain_of_bader_electrons_with_the_hole": 0.72, "correction_for_the_hole's_images_already_included_eV": -0.02}}, {"line": "F 1s", "atom": "F3", "which_is": "F in CF3, bonded to C", "atoms_like_it_with_itself": 2, "bond_lengths_ang": {"C": [1.35]}, "height_over_the_clean_face's_outermost_heavy_atom_ang": 2.9, "doubt": "With a hole in every cell the work function is under 2 eV, so the species probably draws too many electrons. In one such test, putting the holes twice as far apart cut those by 30%, and the line by 0.11 eV.", "binding_energy_eV": {"r²SCAN": 687.51, "RPBE": 687.38, "PBEsol": 687.37}, "shifts": [{"from": "free HF's F bonded to H", "eV": {"r²SCAN": -4.09, "RPBE": -4.3, "PBEsol": -4.03}, "initial-state_part_in_r²SCAN_eV": -0.36, "final-state_part_in_r²SCAN_eV": -3.73}], "in_r²SCAN": {"bader_charge_without_and_with_the_hole_e": [-0.7, 0.01], "species'_gain_of_bader_electrons_with_the_hole": 0.36, "correction_for_the_hole's_images_already_included_eV": -0.12}}, {"line": "Ti 2p3/2", "atom": "Ti4", "which_is": "surface Ti bonded to 5 N, and to F of the species", "atoms_like_it_with_itself": 1, "bond_lengths_ang": {"N": [2.05, 2.12, 2.12, 2.13, 2.13], "species F": [2.24]}, "height_over_the_clean_face's_outermost_heavy_atom_ang": -0.1, "binding_energy_eV": {"r²SCAN": 454.98, "RPBE": 454.97, "PBEsol": 454.97}, "shifts": [{"from": "the substrate's own line", "eV": {"r²SCAN": 0.25, "RPBE": 0.21, "PBEsol": 0.21}, "initial-state_part_in_r²SCAN_eV": 0.37, "final-state_part_in_r²SCAN_eV": -0.12}], "in_r²SCAN": {"bader_charge_without_and_with_the_hole_e": [1.89, 1.52], "correction_for_the_hole's_images_already_included_eV": 0.0}}, {"line": "Ti 2p3/2", "atom": "Ti5", "which_is": "surface Ti bonded to 5 N, and to C of the species", "atoms_like_it_with_itself": 1, "bond_lengths_ang": {"N": [2.13, 2.13, 2.13, 2.13, 2.13], "species C": [2.27]}, "height_over_the_clean_face's_outermost_heavy_atom_ang": 0.0, "binding_energy_eV": {"r²SCAN": 454.92, "RPBE": 454.89, "PBEsol": 454.86}, "shifts": [{"from": "the substrate's own line", "eV": {"r²SCAN": 0.2, "RPBE": 0.13, "PBEsol": 0.11}, "initial-state_part_in_r²SCAN_eV": 0.21, "final-state_part_in_r²SCAN_eV": -0.01}], "in_r²SCAN": {"bader_charge_without_and_with_the_hole_e": [1.88, 1.5], "correction_for_the_hole's_images_already_included_eV": 0.0}}], "agreement_of_the_functionals": {"shifts_whose_sign_they_agree_on": 5, "shifts_whose_sign_they_disagree_on": 0, "their_mean_span": "0.23 eV, or 10% of the shifts' mean size"}, "clean_face's_top_atoms'_binding_energies_in_r²SCAN_eV": ["Ti bonded to 5 N, 0.2 Å deep: 454.80", "Ti bonded to 6 N, 2.2 Å deep: 454.55"], "structure": {"about": "In Å, with z along the outward normal. The atoms with lines are numbered, and the rest of the species and the slab's nearest atoms follow.", "cell_ang": [[10.77, 0.0, 0.0], [0.0, 10.77, 0.0], [0.0, 0.0, 20.0]], "atoms": ["F1 0.00 0.00 0.00", "C2 0.84 1.26 0.06", "F3 1.86 0.85 0.85", "Ti4 -0.38 -0.57 -2.13", "Ti5 1.26 1.89 -2.07", "F 0.07 2.04 0.85", "N -0.38 -0.58 -4.19", "N -2.46 -0.99 -2.06", "N 0.03 -2.65 -2.06", "N 1.27 1.90 -4.20", "N -0.83 1.51 -2.15", "N 0.85 3.98 -2.06", "N 1.71 -0.19 -2.15", "N 3.35 2.32 -2.06", "Ti -2.45 -0.99 -4.21", "Ti -0.78 1.49 -4.22", "Ti 0.03 -2.64 -4.21", "Ti 1.68 -0.15 -4.22", "Ti -2.88 1.08 -2.22", "Ti -2.04 -3.06 -2.21", "Ti 2.10 -2.24 -2.22", "Ti 3.76 0.25 -2.21", "Ti 3.32 2.32 -4.21", "Ti 0.86 3.95 -4.21", "Ti -1.22 3.57 -2.21", "Ti 2.92 4.38 -2.20"]}, "run_times": ["the ground state of a slab in VASP, in PBEsol and then RPBE and then r²SCAN (108 atoms): 2,376 s on 16 vCPUs (Intel Xeon).", "a core hole of a slab in VASP, in PBEsol and then RPBE and then r²SCAN, 5 runs (108 atoms): 2,547 to 3,537 s each on 16 vCPUs (AMD EPYC, Intel Xeon)."]}